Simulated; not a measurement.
{"formula": "ScMgPdZn", "space_group": "F-43m", "property": "relaxed structure and formation energy", "method": {"name": "r²SCAN", "program": "dft", "known_error": "On alloys and other crystals with few anions or none in our tests, it missed measured formation enthalpies by 0.05 eV per atom and volumes by 1.5% on average. Its competing phases and elements may have used any of our builds. Put on one zero, their energies agreed within 0.13 meV per atom in nine of ten, but about one magnetic run in fifty ended in another state."}, "notes": ["A learned potential took the relaxation's first steps, and DFT finished it. No distortion of lower symmetry was looked for, except any that an order of spins or orbitals brings, so the crystal may be unstable against one.", "The hull is built from a list of measured and predicted phases of these elements, in the same method. Most of those were relaxed by a learned potential and then loosely by DFT, which in a few left the potential's cell as it was.", "In our tests the cohesive energies of 22 transition metals missed by 0.4 eV per atom on average, and a compound carries its elements' errors in proportion.", "The states at the Fermi level are averaged over about 0.1 eV.", "Our list of phases has no other structure of this formula, so none was compared."], "values": {"formation_energy_eV_per_atom": -0.563, "energy_above_hull_meV_per_atom": 18, "cohesive_energy_eV_per_atom": 3.39, "band_gap_eV": 0.0, "states_at_fermi_level_per_eV_per_atom": 0.52, "unenhanced_sommerfeld_coefficient_mJ_per_K2_per_mol_of_atoms": 1.23, "density_g_per_cm3": 5.82, "volume_Å3_per_atom": 17.19, "magnetic_order": "none", "dimensions_of_bonding": 3, "is_polar": false, "nearest_neighbours_Å": {"Mg–Pd": 2.82, "Sc–Pd": 2.82, "Sc–Zn": 2.82}, "neighbours": {"Sc": "4 Pd at 2.82 Å, 4 Zn at 2.82 Å and 6 Mg at 3.25 Å", "Mg": "4 Pd at 2.82 Å, 4 Zn at 2.82 Å and 6 Sc at 3.25 Å", "Pd": "4 Sc at 2.82 Å, 4 Mg at 2.82 Å and 6 Zn at 3.25 Å", "Zn": "4 Sc at 2.82 Å, 4 Mg at 2.82 Å and 6 Pd at 3.25 Å"}, "lowest_mixture_of_other_formulas": [{"formula": "ScMgPd2", "space_group": "Fm-3m", "share_of_atoms": 0.5, "formation_energy_eV_per_atom": -0.831, "structure_is_from": "the Materials Project"}, {"formula": "ScMgZn2", "space_group": "Fm-3m", "share_of_atoms": 0.5, "formation_energy_eV_per_atom": -0.33, "structure_is_from": "the Materials Project"}], "energy_above_that_mixture_meV_per_atom": 18}, "structure": {"cell": {"a": 6.503}, "sites": [["Sc", "4a", 0, 0, 0], ["Mg", "4b", 0.5, 0.5, 0.5], ["Pd", "4c", 0.25, 0.25, 0.25], ["Zn", "4d", 0.75, 0.75, 0.75]], "relaxed_in": "r²SCAN", "before_relaxation": {"source": "a calculated one from the Open Quantum Materials Database", "space_group": "F-43m", "cell": {"a": 6.547}, "sites": [["Sc", "4a", 0, 0, 0], ["Mg", "4b", 0.5, 0.5, 0.5], ["Pd", "4c", 0.25, 0.25, 0.25], ["Zn", "4d", 0.75, 0.75, 0.75]]}}, "notes_on_the_results": {"notes": ["The formation energy is relative to hcp Sc (ferromagnetic in r²SCAN, unlike the real metal; the moments lower that metal by about 40 meV per Sc atom), hcp Mg, fcc Pd (ferromagnetic in r²SCAN, unlike the real metal; the moments lower that metal by about 10 meV per Pd atom) and hcp Zn.", "No lower state came from starting with parallel or opposed spins."]}, "run_times": {"relaxation_and_ground_state": ["The learned potential PET-MAD, first guess at the structure, which DFT may not use (4 atoms): 11 s on 4 vCPUs (AMD EPYC).", "r²SCAN single point, 7 runs: from 5 s (4 atoms, 8×8×8 k-mesh, light settings) to 18 s (8 atoms, 256 k-points, spin-polarised, light settings) on 4 vCPUs (AMD EPYC), summing to 66 s.", "r²SCAN relaxation, 2 runs (4 atoms, 4 steps): 7 s (8×8×8 k-mesh) and 12 s (15×15×15 k-mesh) on 4 vCPUs (AMD EPYC).", "r²SCAN single point with band energies (4 atoms, 9×9×9 k-mesh, bands at 108 k-points): 11 s on 4 vCPUs (AMD EPYC).", "Together these used 7.1 vCPU-minutes."]}}